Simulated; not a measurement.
{"formula": "K5Li2NdF10", "space_group": "Pnma", "property": "refractive index and optical absorption", "method": {"name": "r²SCAN by independent particles, moved to HSE06's gap, without excitons, local fields, phonons or spin–orbit coupling", "program": "our DFT code", "known_error": "We have no test with 4f electrons held in the core, and in our tests on 54 other crystals with direct gaps over 1.2 eV, it missed the refractive index measured below the gap by 3% on average."}, "notes": ["The 4f electrons of Nd are held in the core, so every transition from or to them is missing, and the real crystal can absorb light below these onsets.", "The onsets rest on HSE06's gap, which is too narrow in such halides, and leave out excitons, which lower a real edge and so take back part of that error. In our tests on five, that gap lay from 1.5 eV under the measured edge of absorption to 0.3 above it.", "The remaining notes are on the crystal's structure and ground state.", "Nd is calculated as trivalent, with its 4f electrons held in the core, so their moment and levels are left out. Its PAW file is pslibrary's, regenerated with an added f projector that was set by agreement with VASP.", "The gap in r²SCAN is usually too narrow, but the 4f levels that are left out, above all Pr's and Tb's, can really lie inside a wide gap, and make the real one narrower still."], "structure": {"cell": {"a": 20.467, "b": 7.755, "c": 6.868}, "sites": [["K", "4c", 0.139, 0.25, 0.0611], ["K", "8d", 0.0433, 0.5214, 0.7472], ["K", "8d", 0.217, 0.0263, 0.5733], ["Li", "4c", 0.0777, 0.25, 0.4697], ["Li", "4c", 0.326, 0.25, 0.34], ["Nd", "4c", 0.3927, 0.25, 0.7602], ["F", "4c", 0.1263, 0.25, 0.687], ["F", "4c", 0.2397, 0.25, 0.2911], ["F", "4c", 0.2795, 0.25, 0.8082], ["F", "4c", 0.3686, 0.25, 0.106], ["F", "4c", 0.4819, 0.25, 0.5406], ["F", "4c", 0.4914, 0.25, 0.9538], ["F", "8d", 0.09, 0.0418, 0.3435], ["F", "8d", 0.148, 0.5744, 0.9945]], "relaxed_in": "r²SCAN", "starting_structure": "a measured one from the Crystallography Open Database"}, "values": {"refractive_index_at_long_wavelengths": 1.43, "electronic_permittivity": 2.05, "refractive_index_at_589_nm": 1.44, "birefringence_at_long_wavelengths": 0.002, "birefringence_at_589_nm": 0.002, "abbe_number": 100, "onset_of_direct_absorption_at_1_per_μm_eV": 8.97, "onset_above_band_gap_eV": 0.14, "onset_of_direct_absorption_at_10_per_μm_eV": 9.68, "direct_absorption_at_589_nm_per_μm": 0, "efficiency_of_an_ideal_solar_cell_0.5_μm_thick_by_direct_absorption_percent": 0.0}, "ground_state": {"method": "r²SCAN", "program": "our DFT code", "energy_above_hull_meV_per_atom": 0, "magnetic_order_without_4f_moments": "none"}, "notes_on_the_results": {"notes": ["Every transition is moved up by 1.32 eV, which makes the least direct gap 8.83 eV, as in HSE06. That is also its band gap.", "The transition across r²SCAN's least direct gap, at Γ, is weak: its Kane energy 2|p|²/m is 0.57 eV, as a mean over polarisations (1.7 along a, 0.00 along b and 0.00 along c). The first transition at that point whose mean Kane energy is 1 eV or more lies 0.12 eV higher.", "Some polarisation reaches 1 per μm at 8.88 eV, and at 9.00 eV all of them do, a spread of 0.12 eV. By axis, it is first reached at 8.88 eV along a, 9.00 eV along b and 8.97 eV along c.", "Up to 16 eV, the mean ε₂, smoothed by 0.1 eV, has a peak of 2.7 at 12.1 eV."]}, "run_times": {"this_property": ["Our DFT code, HSE06 single point with band energies (72 atoms, 9 k-points, bands at 8 k-points): 21 min on 32 vCPUs (Intel Xeon).", "Our DFT code, r²SCAN single point with independent-particle optics (72 atoms, 18 k-points, 559 bands, k·p interpolation between the k-points): 4.9 min on 16 vCPUs (Intel Xeon).", "Our DFT code, r²SCAN single point with independent-particle optics (72 atoms, 18 k-points, 1 k-point for the optics, 200 empty bands): 43 s on 16 vCPUs (AMD EPYC).", "Together these used 13 vCPU-hours."]}}